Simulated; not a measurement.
{"formula": "CaMg30NiO32", "space_group": "P4/mmm", "property": "effective masses", "method": {"name": "r²SCAN+U without spin–orbit coupling or phonons, as the bare bands' conductivity masses, averaged over each edge's carriers at 300 K", "program": "The DFT code and BoltzTraP2 26.3.1"}, "notes": ["A carrier's mass is the harmonic mean over directions.", "The distance to the next band is the least at one k-point, among the states within 0.1 eV of the edge.", "A density-of-states mass is that of one band with both spins which would hold as many carriers.", "The moments are held in their order, which a real crystal may have lost at 300 K. Another order, even of nearly the same energy, can halve or double a heavy mass.", "Values are capped at 50 mₑ. A heavier mass is only rough, and the interpolation's noise can make it far too light.", "The calculated cell is nearly 32 copies of a smaller one. That folds the bands, so the next band can be the same one, brought from another wavevector.", "These masses can depend strongly on the U, and with the same U two codes differed by a quarter in one of our tests. Real carriers in such a crystal may hop as small polarons, which are left out.", "The remaining notes are on the crystal's structure and ground state.", "In our tests on oxides of divalent Mn or Ni, the gap in r²SCAN with a U was mostly too narrow, by up to 1.8 eV.", "r²SCAN+U can choose the wrong magnetic order, or give one to a crystal that really has none."], "caution": "Some of these results are doubtful; see the notes after them.", "structure": {"cell": {"a": 8.453, "c": 8.453}, "sites": [["Ca", "1a", 0, 0, 0], ["Mg", "1b", 0, 0, 0.5], ["Mg", "1d", 0.5, 0.5, 0.5], ["Mg", "2e", 0, 0.5, 0.5], ["Mg", "2f", 0, 0.5, 0], ["Mg", "4j", 0.2536, 0.2536, 0], ["Mg", "4k", 0.2504, 0.2504, 0.5], ["Mg", "8s", 0.2531, 0, 0.2529], ["Mg", "8t", 0.2509, 0.5, 0.2498], ["Ni", "1c", 0.5, 0.5, 0], ["O", "2g", 0, 0, 0.2626], ["O", "2h", 0.5, 0.5, 0.2516], ["O", "4i", 0, 0.5, 0.252], ["O", "4l", 0.2628, 0, 0], ["O", "4m", 0.2522, 0, 0.5], ["O", "4n", 0.251, 0.5, 0], ["O", "4o", 0.2508, 0.5, 0.5], ["O", "8r", 0.2502, 0.2502, 0.2497]], "relaxed_in": "r²SCAN+U (U = 2.4 eV on Ni)", "starting_structure": "a calculated one from the Materials Project"}, "values": {"electron_mass_mₑ": "over 50", "electron_masses_by_direction_mₑ": {"in the ab plane": "over 50", "along c": 29}, "electron_density_of_states_mass_mₑ": 10, "effective_density_of_conduction_states_at_300_K_per_cm3": 8.5e+20, "distance_to_the_next_conduction_band_of_its_spin_eV": 0.04, "distance_to_the_conduction_bottom_of_the_other_spin_eV": 0.76, "hole_mass_mₑ": 8.6, "hole_masses_by_direction_mₑ": {"in the ab plane": 6.1, "along c": 46}, "hole_density_of_states_mass_mₑ": 4.3, "effective_density_of_valence_states_at_300_K_per_cm3": 2.2e+20, "distance_to_the_next_valence_band_of_its_spin_eV": 0.05, "distance_to_the_valence_top_of_the_other_spin_eV": 0.44}, "ground_state": {"method": "r²SCAN+U", "program": "dft", "energy_above_hull_meV_per_atom": 17, "magnetic_order": "ferromagnetic", "kind_of_order_is_decided_in_this_method": false}, "notes_on_the_results": {"notes": ["Electrons: 210 mₑ in the ab plane and 28.6 along c, with a harmonic mean of 67. Their density-of-states mass, that of one band with both spins which would hold as many carriers as all their valleys do, is 10.4 mₑ. At the edge's own wavevector, the next band of its spin lies 0.10 eV higher. Among the states within 0.1 eV of the edge, that vertical distance falls to about 0.04 eV. The other spin's edge lies about 0.76 eV higher.", "The remaining notes are on the crystal's structure and ground state.", "The magnetic order is undecided, since the lowest states are too close to rank with confidence. The spins lie 8.5 Å or more apart and hardly couple, so they would be paramagnetic at all but the lowest temperatures.", "The gap depends on the order: in r²SCAN+U and on the same k-points, another state, with opposed spins and no net moment, has a gap that is 0.06 eV wider."], "on_the_method": {"known_error": "We have no test on magnets or on bands as narrow as its electrons' and holes', whose masses depend strongly on the functional and the U, and whose real carriers often hop as small polarons."}}, "run_times": {"this_property": ["r²SCAN+U single point with band energies, 6 runs (64 atoms, 128 k-points, spin-polarised): from 1.9 min (bands at 18 k-points) to 7.1 min (bands at 160 k-points) on 16 vCPUs (Intel Xeon), summing to 27 min.", "BoltzTraP2, band interpolation and Boltzmann transport (64 atoms, 10 bands, 78 irreducible k-points): 3 s on 4 vCPUs (Intel Xeon).", "Together these used 7.2 vCPU-hours."]}}